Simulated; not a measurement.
{"formula": "ScZrZn6", "space_group": "P-6m2", "property": "plasma frequency and Fermi velocity", "method": {"name": "r²SCAN", "program": "The DFT code and BoltzTraP2 26.3.1", "known_error": "In our tests on 28 metals, its plasma frequencies missed the measured ones by 13% in the median and were mostly too high, most of all in the magnets Fe and FeSn, at 1.7 and 2.6 times the measured."}, "notes": ["BoltzTraP2 interpolated the bands from 128 irreducible k-points. The sums over the Fermi surface are at 300 K, without spin–orbit coupling. The plasma frequency is Drude's, unscreened. All electrons are taken to have one mean free path λ, which isn't calculated. Correlations that make electrons heavier are left out."], "values": {"plasma_frequency_eV": 3.97, "rms_fermi_velocity_1e5_m_per_s": 5.34, "resistivity_times_mean_free_path_1e-16_ohm_m2": 18.5, "lowest_plasma_frequency_eV": 3.9, "highest_plasma_frequency_eV": 4.12, "resistivity_times_mean_free_path_along_best_axis_1e-16_ohm_m2": 15.2, "resistivity_times_mean_free_path_along_worst_axis_1e-16_ohm_m2": 20.7}, "structure": {"cell": {"a": 5.841, "c": 4.34}, "sites": [["Sc", "1a", 0, 0, 0], ["Zr", "1d", "1/3", "2/3", 0.5], ["Zn", "3j", 0.51, 0.49, 0], ["Zn", "3k", 0.8253, 0.1747, 0.5]], "relaxed_in": "r²SCAN", "starting_structure": "a calculated one from the Alexandria database"}, "ground_state": {"method": "r²SCAN", "program": "dft", "energy_above_hull_meV_per_atom": 15, "magnetic_order": "none"}, "notes_on_the_results": {"notes": ["The plasma frequency is 3.90 eV in the ab plane and 4.12 along c, with a root mean square of 3.97. On their own k-mesh, these sums have 0.34 states per eV and atom at the Fermi level.", "The resistivity times λ is 20.7 × 10⁻¹⁶ Ω m² in the ab plane and 15.2 along c, with a harmonic mean of 18.5."]}, "run_times": {"this_property": ["r²SCAN single point with band energies, 2 runs (8 atoms, 441 k-points): 17 s (bands at 60 k-points) and 24 s (bands at 128 k-points) on 4 vCPUs (AMD EPYC).", "r²SCAN single point with band energies (8 atoms, 441 k-points, bands at 320 k-points): 15 s on 16 vCPUs (AMD EPYC).", "BoltzTraP2, band interpolation and Boltzmann transport, 2 runs (8 atoms, 5 bands): 8 s (128 irreducible k-points) and 10 s (60 irreducible k-points) on 4 vCPUs (AMD EPYC).", "Together these used 7.9 vCPU-minutes."]}}